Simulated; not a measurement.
{"formula": "Mg4TaPt5", "space_group": "P4/mmm", "property": "plasma frequency and Fermi velocity", "method": {"name": "r²SCAN", "program": "The DFT code and BoltzTraP2 26.3.1", "known_error": "In our tests on 28 metals, its plasma frequencies missed the measured ones by 13% in the median and were mostly too high, most of all in the magnets Fe and FeSn, at 1.7 and 2.6 times the measured."}, "notes": ["BoltzTraP2 interpolated the bands from 364 irreducible k-points. The sums over the Fermi surface are at 300 K, without spin–orbit coupling. The plasma frequency is Drude's, unscreened. All electrons are taken to have one mean free path λ, which isn't calculated. Correlations that make electrons heavier are left out."], "structure": {"cell": {"a": 2.923, "c": 18.283}, "sites": [["Mg", "2g", 0, 0, 0.2071], ["Mg", "2g", 0, 0, 0.4021], ["Ta", "1a", 0, 0, 0], ["Pt", "1d", 0.5, 0.5, 0.5], ["Pt", "2h", 0.5, 0.5, 0.1033], ["Pt", "2h", 0.5, 0.5, 0.3041]], "relaxed_in": "r²SCAN", "starting_structure": "a calculated one from the Alexandria database"}, "values": {"plasma_frequency_eV": 5.7, "rms_fermi_velocity_1e5_m_per_s": 7.62, "resistivity_times_mean_free_path_1e-16_ohm_m2": 12.7, "lowest_plasma_frequency_eV": 5.54, "highest_plasma_frequency_eV": 5.78, "resistivity_times_mean_free_path_along_best_axis_1e-16_ohm_m2": 11.9, "resistivity_times_mean_free_path_along_worst_axis_1e-16_ohm_m2": 14.6}, "ground_state": {"method": "r²SCAN", "program": "dft", "energy_above_hull_meV_per_atom": 11, "magnetic_order": "none"}, "notes_on_the_results": {"notes": ["The plasma frequency is 5.78 eV in the ab plane and 5.54 along c, with a root mean square of 5.70. On their own k-mesh, these sums have 0.33 states per eV and atom at the Fermi level.", "The resistivity times λ is 11.9 × 10⁻¹⁶ Ω m² in the ab plane and 14.6 along c, with a harmonic mean of 12.7."]}, "run_times": {"this_property": ["r²SCAN single point with band energies (10 atoms, 392 k-points, bands at 63 k-points): 18 s on 4 vCPUs (AMD EPYC).", "r²SCAN single point with band energies, 4 runs (10 atoms, 392 k-points): from 12 s (bands at 155 k-points) to 18 s (bands at 320 k-points) on 16 vCPUs (AMD EPYC), summing to 63 s.", "BoltzTraP2, band interpolation and Boltzmann transport, 3 runs (10 atoms, 11 bands): from 15 s (63 irreducible k-points) to 20 s (364 irreducible k-points) on 4 vCPUs (AMD EPYC), summing to 51 s.", "Together these used 21 vCPU-minutes."]}}